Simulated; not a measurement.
{"formula": "BaSr3P2Br2", "space_group": "Cm", "property": "orbital make-up of the electronic states", "method": {"name": "r²SCAN+rVV10, with Löwdin's projections of the states", "program": "our DFT code", "known_error": "In our tests on 61 crystals, our DFT code and VASP agreed within 0.05 eV on a centre and 1 point on a share nine times in ten, but another choice of orbitals often changes a share by 10 to 60% of itself, and typically moves a centre by 0.1 eV, or by 0.3 for an early metal's d and 0.7 for a metal's p."}, "notes": ["Our DFT code projects the states on free atoms' orbitals, made orthogonal by Löwdin's method, and our own script averages over energy, so counts and shares are approximate.", "A shell's centre is the mean energy of the middle 80% of its filled states, over all its element's atoms, and its marks are the means around their 10% and 90% points. Its count includes its share of the bonds, so a formally empty shell has one too.", "Energies are from the valence-band top, and states are counted down to −17 eV. A shell may have gaps between its marks, so its centre is a mean and needn't be a level. Weight in a distant band can pull a mark far out, and the centre too.", "The shares of the highest filled and the lowest empty state are means over any states that are degenerate with them. Those within 0.3 eV can differ, since a flatter band nearby can outweigh that state.", "The rest of the states lies in shells that aren't named, such as most elements' outer s, or in no orbital, as between the atoms. Most metals' empty p shells aren't projected on, so their neighbours' counts and shares take in part of that weight.", "The empty d shells of Ba and Sr are projected on for the shares, and not for the counts.", "The d shells of Ba and Sr are wide enough to take in part of the neighbours' states, so their weight in the filled states can be too high.", "These states are calculated without spin–orbit coupling, which would split Ba 5p and Br 4p.", "The remaining notes are on the crystal's structure and ground state.", "The gap in r²SCAN+rVV10 is typically 20 to 30% too narrow, by our tests."], "structure": {"cell": {"a": 15.112, "b": 4.501, "c": 7.807, "beta": 99.96}, "sites": [["Ba", "2a", 0, 0, 0], ["Sr", "2a", 0.2174, 0, 0.7382], ["Sr", "2a", 0.5089, 0, 0.5046], ["Sr", "2a", 0.7144, 0, 0.2407], ["P", "2a", 0.1117, 0, 0.3754], ["P", "2a", 0.6153, 0, 0.8688], ["Br", "2a", 0.3542, 0, 0.1338], ["Br", "2a", 0.8589, 0, 0.6072]], "relaxed_in": "r²SCAN+rVV10", "starting_structure": "a calculated one, made by putting other elements into a structure from the Materials Project or the Crystallography Open Database and relaxing it with the learned potential PET-OMat"}, "values": {"filled_shells": {"Ba 5p": {"electrons_per_atom": 6.0, "centre_eV": -12.67, "lower_mark_eV": -12.8, "upper_mark_eV": -12.2}, "P 3p": {"electrons_per_atom": 5.0, "centre_eV": -0.47, "lower_mark_eV": -1.0, "upper_mark_eV": -0.1}, "Br 4p": {"electrons_per_atom": 5.8, "centre_eV": -4.28, "lower_mark_eV": -4.7, "upper_mark_eV": -4.0}}, "shares_within_0.3_eV_of_the_valence_band_top_percent": {"P 3p": 71, "Sr 4d": 18, "Ba 5d": 7, "Br 4p": 1, "the rest": 3}, "shares_within_0.3_eV_of_the_conduction_band_bottom_percent": {"Sr 4d": 62, "Ba 5d": 32, "P 3p": 1, "Br 4p": 1, "the rest": 4}, "shares_of_the_highest_filled_state_percent": {"P 3p": 70, "Sr 4d": 17, "Ba 5d": 9, "Br 4p": 3, "the rest": 1}, "shares_of_the_lowest_empty_state_percent": {"Sr 4d": 62, "Ba 5d": 34, "the rest": 3}}, "ground_state": {"method": "r²SCAN+rVV10", "program": "our DFT code", "energy_above_hull_meV_per_atom": 7, "magnetic_order": "none"}, "notes_on_the_results": {"notes": ["The highest energy at which Ba 5p holds most of the states is −12.49 eV, and the next band begins 4.35 eV above that."]}, "run_times": {"this_property": ["Our DFT code, r²SCAN+rVV10 single point with density of states, 2 runs (8 atoms, 144 k-points, 1,352-point k-mesh for the density of states): 1.9 to 2.3 min each on 16 vCPUs (Intel Xeon).", "Of these, the runs added for the analysis of the shells (methods run: r²SCAN+rVV10) used 37 vCPU-minutes.", "Of these, the runs added for the analysis of the band edges (methods run: r²SCAN+rVV10) used 30 vCPU-minutes.", "A calculation may also rest on runs that weren't added for it."]}}